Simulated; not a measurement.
{"formula": "K5AgBi2", "space_group": "R-3m", "property": "electric field gradients and quadrupole couplings", "method": {"name": "r²SCAN+rVV10", "program": "dft", "known_error": "In our tests on 74 crystals, 83 quadrupole couplings of various elements lay typically 10% from the measured ones, and within 25% four times in five, though small ones can be far off."}, "notes": ["The gradients are for atoms at rest. Vzz is the tensor's principal value of largest size. A coupling is the size of eQVzz/h, for the isotope's tabulated quadrupole moment Q (Stone, IAEA, INDC(NDS)-0833, 2021, and for Bi arXiv:2503.19488). A site's number counts its element's sites in the structure's order. The gradients are calculated with harder PAW data than usual, which can change the gradients at elements other than Bi by about a tenth.", "Spin–orbit coupling is left out, which can move the gradients at and beside Bi. In our tests it moved some heavy elements' by next to nothing, and Bi's in Bi₂Se₃ by over half.", "The remaining notes are on the crystal's structure and ground state.", "The ground state's two gaps alone don't show whether spin–orbit coupling has inverted the bands.", "With spin–orbit coupling a gap in r²SCAN+rVV10 is usually too narrow, unless the bands are inverted, so it needn't be nearer the real one than the gap without."], "caution": "The crystal's structure or ground state is in some doubt; see the notes after the results.", "structure": {"cell": {"a": 6.005, "c": 29.308}, "sites": [["K", "3a", 0, 0, 0], ["K", "6c", 0, 0, 0.1314], ["K", "6c", 0, 0, 0.2826], ["Ag", "3b", 0, 0, 0.5], ["Bi", "6c", 0, 0, 0.4067]], "relaxed_in": "r²SCAN+rVV10", "starting_structure": "a calculated one from the Alexandria database"}, "values": {"sites": {"K1": {"Vzz_1e21_V_per_m2": 0.174, "asymmetry": 0.0, "isotope": "39K", "quadrupole_coupling_size_MHz": 0.254, "highest_NQR_line_MHz": 0.127}, "K2": {"Vzz_1e21_V_per_m2": 1.92, "asymmetry": 0.0, "isotope": "39K", "quadrupole_coupling_size_MHz": 2.81, "highest_NQR_line_MHz": 1.4}, "K3": {"Vzz_1e21_V_per_m2": 1.4, "asymmetry": 0.0, "isotope": "39K", "quadrupole_coupling_size_MHz": 2.03, "highest_NQR_line_MHz": 1.02}, "Ag": {"Vzz_1e21_V_per_m2": -19.2, "asymmetry": 0.0}, "Bi": {"Vzz_1e21_V_per_m2": 21.3, "asymmetry": 0.0, "Vzz_axis": "along c (towards a neighbouring Ag)", "isotope": "209Bi", "quadrupole_coupling_size_MHz": 217, "highest_NQR_line_MHz": 36.2}}}, "ground_state": {"method": "r²SCAN+rVV10", "program": "dft", "energy_above_hull_meV_per_atom": 1, "magnetic_order": "none"}, "notes_on_the_results": {"notes": ["By Löwdin's projections, Bi's p orbital along the axis of Vzz holds 1.42 electrons, and the two across it 1.60 each on average. These counts move charge from anions to cations, so they compare only between sites with like neighbours, and to about 0.03 electron. In our tests an imbalance of under 0.2 electron followed the gradient poorly.", "The remaining notes are on the crystal's structure and ground state.", "At its size, the gap in r²SCAN+rVV10 is typically 20 to 40% too narrow, by our tests, and can be under half the real one."]}, "run_times": {"this_property": ["r²SCAN+rVV10 single point with electric field gradients (8 atoms, 196 k-points, 800 eV cutoff): 72 s on 4 vCPUs (Intel Xeon).", "r²SCAN+rVV10 single point (8 atoms, 196 k-points): 39 s on 4 vCPUs (Intel Xeon).", "Together these used 7.4 vCPU-minutes."]}}